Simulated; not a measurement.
{"formula": "Cu8ZnIn3", "space_group": "R3m", "property": "orbital make-up of the electronic states", "method": {"name": "r²SCAN, with Löwdin's projections of the states", "program": "our DFT code", "known_error": "In our tests on 61 crystals, our DFT code and VASP agreed within 0.05 eV on a centre and 1 point on a share nine times in ten, but another choice of orbitals often changes a share by 10 to 60% of itself, and typically moves a centre by 0.1 eV, or by 0.3 for an early metal's d and 0.7 for a metal's p."}, "notes": ["Our DFT code projects the states on free atoms' orbitals, made orthogonal by Löwdin's method, and our own script averages over energy, so counts and shares are approximate.", "A shell's centre is the mean energy of the middle 80% of its filled states, over all its element's atoms, and its marks are the means around their 10% and 90% points. Its count includes its share of the bonds, so a formally empty shell has one too.", "In our tests against measurement (in arXiv:1505.05245 and arXiv:2007.11150), r²SCAN put the d states of Zn and Cd 1.6 to 3.2 eV too high.", "Energies are from the Fermi level, and states are counted down to −12 eV, or −17 for Zn 3d, In 5s and In 5p. A shell may have gaps between its marks, so its centre is a mean and needn't be a level. Weight in a distant band can pull a mark far out, and the centre too.", "Densities of states are of both spins, and are converged to about 5%, except beside narrow peaks and in dips. Those at the Fermi level are averaged over about 0.1 eV, so beside a steep edge they take in its tail.", "The rest of the states lies in shells that aren't named, such as most elements' outer s, or in no orbital, as between the atoms. Most metals' empty p shells aren't projected on, so their neighbours' counts and shares take in part of that weight.", "These states are calculated without spin–orbit coupling, which would split In 5p."], "structure": {"cell": {"a": 4.927, "c": 24.283}, "sites": [["Cu", "3a", 0, 0, 0], ["Cu", "3a", 0, 0, 0.5001], ["Cu", "9b", 0.166, 0.834, 0.0845], ["Cu", "9b", 0.1667, 0.8333, 0.5821], ["Zn", "3a", 0, 0, 0.185], ["In", "3a", 0, 0, 0.3072], ["In", "3a", 0, 0, 0.6887], ["In", "3a", 0, 0, 0.8157]], "relaxed_in": "r²SCAN", "starting_structure": "a calculated one from the Alexandria database"}, "values": {"filled_shells": {"Cu 3d": {"electrons_per_atom": 9.8, "centre_eV": -3.03, "lower_mark_eV": -4.3, "upper_mark_eV": -1.9}, "Zn 3d": {"electrons_per_atom": 10.0, "centre_eV": -7.51, "lower_mark_eV": -7.6, "upper_mark_eV": -7.2}, "In 5s": {"electrons_per_atom": 1.3, "centre_eV": -5.87, "lower_mark_eV": -9.3, "upper_mark_eV": -1.1}, "In 5p": {"electrons_per_atom": 2.6, "centre_eV": -3.88, "lower_mark_eV": -7.7, "upper_mark_eV": -0.4}}, "states_at_the_fermi_level_per_eV_per_atom": 0.31, "mean_states_per_eV_per_atom_in_ranges_from_the_fermi_level": {"−1.5 to 0 eV": 0.42, "−0.3 to 0 eV": 0.38, "0 to 0.3 eV": 0.29, "0 to 1.5 eV": 0.19}, "shares_at_the_fermi_level_percent": {"In 5p": 41, "Cu 3d": 23, "In 5s": 6, "the rest": 30}, "states_at_the_fermi_level_per_eV_per_atom_of_its_element": {"Cu 3d": 0.11, "Zn 3d": 0.008, "In 5s": 0.069, "In 5p": 0.5}}, "ground_state": {"method": "r²SCAN", "program": "our DFT code", "energy_above_hull_meV_per_atom": 42, "magnetic_order": "none"}, "notes_on_the_results": {"notes": ["Within 1.5 eV of the Fermi level the density of states, per eV and atom and averaged over about 0.1 eV, is highest (0.75) at the lower end of that range. Within 1.5 eV of the Fermi level it is lowest (0.12) at +0.75 eV."]}, "run_times": {"this_property": ["Our DFT code, r²SCAN single point with density of states (12 atoms, 9×9×9 k-mesh, 16×16×16 k-mesh for the density of states): 90 s on 16 vCPUs (AMD EPYC)."]}}